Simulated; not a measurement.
{"formula": "NaEuAsS4", "space_group": "Ama2", "property": "band gap and magnetic moments under pressure", "method": {"name": "r²SCAN, from cells of slightly less and more volume with the shape and atoms relaxed, at 0 K", "program": "dft", "known_error": "In our tests of r²SCAN on nine mostly stiff crystals without moments, the gap's dE/d ln V was on average 1.0 eV from the measured one and its dE/dP 7 meV per GPa, though a soft crystal's error per GPa can be many times that, and those tests say nothing of a magnet's slopes."}, "notes": ["The remaining notes are on the crystal's structure and ground state.", "r²SCAN can make the volume of a compound of divalent Eu 5% too small.", "r²SCAN puts europium's filled 4f states too high, so the real gap may be much wider than r²SCAN's.", "r²SCAN can choose the wrong magnetic order, or give one to a crystal that really has none."], "caution": "Some of these results are doubtful; see the notes after them.", "structure": {"cell": {"a": 9.979, "b": 9.964, "c": 6.784}, "sites": [["Na", "4b", 0.25, 0.1871, 0], ["Eu", "4a", 0, 0, 0.449], ["As", "4b", 0.25, 0.2836, 0.4741], ["S", "4b", 0.25, 0.0892, 0.6277], ["S", "4b", 0.25, 0.4353, 0.7102], ["S", "8c", 0.0688, 0.2847, 0.2927]], "relaxed_in": "r²SCAN", "starting_structure": "a measured one from the Crystallography Open Database"}, "values": {"gap_slope_with_pressure_meV_per_GPa": -17.0, "gap_slope_with_log_volume_eV": 0.55, "least_direct_gap_slope_with_log_volume_eV": 0.53, "log_moment_slope_with_log_volume": 0.04, "hydrostatic_bulk_modulus_GPa": 32.1}, "ground_state": {"method": "r²SCAN", "program": "dft", "energy_above_hull_meV_per_atom": 14, "band_gap_eV": 0.2, "magnetic_order": "antiferromagnetic"}, "notes_on_the_results": {"notes": ["With 1% less and more volume (steps of 0.01 in ln V), and the shape and atoms relaxed, in the same magnetic order, the pressure changes by +0.33 and −0.31 GPa, which is a bulk modulus of 32.1 GPa. Each 1% of volume changes a by 0.35%, b by 0.40% and c by 0.25%.", "The r²SCAN gap changes by −5 meV when squeezed and by +6 meV when stretched, so dE/d ln V is 0.55 eV and dE/dP is −17.0 meV per GPa.", "The gap stays direct, so the least direct gap has nearly the same slope.", "The integral of the spin density's size, which is 1.01 μB per atom, changes by −0.04% when squeezed and by +0.04% when stretched, so d ln m/d ln V is 0.04.", "A slope of under 1 eV in the volume is within the method's error, so even its sign is unsure."]}, "run_times": {"this_property": ["r²SCAN relaxation in a fixed cell, 6 runs (28 atoms, 54 k-points, spin-polarised): from 55 s (1 step) to 2.1 min (5 steps) on 16 vCPUs (AMD EPYC), summing to 8.9 min.", "r²SCAN single point with band energies, 3 runs (28 atoms, 54 k-points, bands at 56 k-points, spin-polarised): 94 s to 2.0 min each on 16 vCPUs (AMD EPYC), summing to 5.2 min.", "Together these used 3.8 vCPU-hours."]}}